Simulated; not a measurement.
{"material": "amorphous Y₂₉Hf₂₈Al₂₅La₁₈ oxide", "family": "amorphous high-κ oxides", "design": {"base": "Hf", "second": "La", "second_percent": 18, "third": "Al", "third_percent": 25, "fourth": "Y", "fourth_percent": 29, "nitrogen": 0}, "nominal_atomic_percent": {"Al": 9.47, "Hf": 10.61, "La": 6.82, "O": 62.12, "Y": 10.98}, "method": "The learned potential PET-MAD-S 1.6 cooled 6 melts of about 102 atoms (starting temperature 4200 to 4400 K) at 92 to 98 K/ps, with its pressure corrected to DFT's, to 45% of their starting temperature, and then to 300 K in a few ps. r²SCAN+rVV10 then relaxed each glass's atoms and volume at 0 K. Springs kept the hot anions from pairing. So fast a quench leaves more disorder than a real glass has, and the composition may really crystallise or unmix. VASP then calculated the cells in r²SCAN+rVV10 at one k-point, without spin. A cell counts as relaxed if no force is over 0.15 eV/Å. A learned potential proposes how the ions follow a strain or a field, and directions in which it slides are pinned. That can leave one cell's modulus a fifth too high. The moduli are Voigt's averages, an upper bound. Neighbours are counted within 1.32 times the cation's usual distance to its three nearest anions, and their means are over the cations. The mean bond length averages each kind of bond's median. The formation energy is from the elements' crystals and molecules, whose runs had their own cutoff and k-meshes, with no correction. The electrons' responses are plain r²SCAN's. The spectrum is of independent electrons on a finer mesh, with the empty bands raised by HSE06's shift. Tauc's line is fitted where α is 30,000 to 200,000 per cm, and no gap is given where it ends well below the cells' lowest transitions. The index is at 633 nm, from ε∞ in a finite field, with that spectrum's dispersion.", "check_against_measurements": {"summary": "Against measurements on dense films and bulk glasses of oxides and oxynitrides, this method's mean error, and its root-mean-square error in a change, were: density 1% low and 5% (45 cases); Young's modulus 18% low and 21% (29 cases); index 1% high and 3% (34 cases); dielectric constant κ 3% low and 37% (76 cases); Tauc gap 13% low and 23% (31 cases, and 1 with no value). Over amorphous materials of all sorts, they were 1% high and 2% for 50 bond lengths, and 1% high and 13% for 53 coordination numbers. No formation energy or thermal conductivity was compared.", "properties": {"density": {"bar": "met", "least_change_taken_as_resolved": "12%"}, "Young's modulus": {"bar": "missed, with an error in a change of 21% (23% among films), against a bar of 11% and 64% for predicting no change", "least_change_taken_as_resolved": "26%"}, "refractive index": {"bar": "missed, with an error in a change of 4.1% among films, against a bar of 3.5% and 19% for predicting no change", "least_change_taken_as_resolved": "7%"}, "dielectric constant κ": {"bar": "missed, with an error in a change of 37% (45% among films), against a bar of 15% and 90% for predicting no change", "least_change_taken_as_resolved": "57%"}, "Tauc gap": {"bar": "missed, with an error in a change of 23%, against a bar of 9% and 39% for predicting no change", "least_change_taken_as_resolved": "26%"}, "mean bond length": {"bar": "missed, with an error in a change of 2.7% among films, against a bar of 2% and 22% for predicting no change", "least_change_taken_as_resolved": "4%"}, "mean coordination number": {"bar": "missed, with an error in a change of 13% (15% among films), against a bar of 10% and 69% for predicting no change", "least_change_taken_as_resolved": "17%"}}}, "density_g_per_cm3": {"mean": 6.208, "standard_error": 0.044, "cells": 6}, "youngs_modulus_gpa": {"mean": 110.25, "standard_error": 4.756, "cells": 6}, "refractive_index": {"mean": 1.96, "standard_error": 0.008, "cells": 4}, "static_dielectric_constant": {"mean": 18.961, "standard_error": 0.383, "cells": 4}, "tauc_gap_ev": {"mean": 5.572, "standard_error": 0.037, "cells": 4}, "mean_coordination": {"mean": 5.883, "standard_error": 0.043, "cells": 6}, "mean_bond_length_angstrom": {"mean": 2.191, "standard_error": 0.004, "cells": 6}, "formation_energy_ev_per_atom": {"mean": -3.658, "standard_error": 0.006, "cells": 6}, "reuss_lower_bound_on_youngs_modulus_gpa": 100.153, "neighbours": {"Al": {"O": {"number": 4.172, "median_distance_angstrom": 1.773}}, "Hf": {"O": {"number": 6.015, "median_distance_angstrom": 2.088}}, "La": {"O": {"number": 7.098, "median_distance_angstrom": 2.508}}, "O": {"Al": {"number": 0.639, "median_distance_angstrom": 1.773}, "Hf": {"number": 1.032, "median_distance_angstrom": 2.088}, "La": {"number": 0.768, "median_distance_angstrom": 2.508}, "Y": {"number": 1.148, "median_distance_angstrom": 2.305}}, "Y": {"O": {"number": 6.493, "median_distance_angstrom": 2.305}}}, "spectrum": {"note": "Near and below the gap it includes the defect states that so fast a quench leaves.", "photon_energy_ev": [4.6, 5.1, 5.6, 6.1, 6.6, 7.1, 7.6, 8.1, 8.6], "epsilon_2": [0.0, 0.0, 0.036, 0.302, 1.025, 2.331, 3.408, 4.116, 4.565]}, "notes_on_the_results": {"remarks": ["HSE06's highest filled and lowest empty levels at Γ, which may be a defect's, lie 5.49, 5.30, 5.30, 5.21 eV apart in the cells. It puts the six levels on each side of the gap 1.14 eV further apart, on average, than r²SCAN does.", "Tauc's line is fitted to the cells' mean r²SCAN spectrum of independent electrons, raised by that much, where α is 30,000 to 200,000 cm⁻¹. α first reaches 10,000 cm⁻¹ at 5.75 eV and 100,000 cm⁻¹ at 6.50 eV.", "The cells' own indices are 1.981, 1.941, 1.956, 1.960, and those cells' mean density is 6.209 g/cm³."]}, "run_times": ["melt and quench on the learned potential PET-MAD-S 1.6 (with VASP's single points, to correct its pressure), 6 runs (98 to 103 atoms): 4,267 to 8,634 s each on 4 vCPUs (AMD EPYC, Intel Xeon).", "r²SCAN+rVV10 relaxation in VASP, 6 runs (98 to 103 atoms): 429 to 905 s each on 16 vCPUs (AMD EPYC, Intel Xeon).", "r²SCAN response to a field in VASP, 4 runs (100 to 103 atoms): 1,970 to 4,551 s each on 16 vCPUs (AMD EPYC).", "r²SCAN+rVV10 force constants in VASP, 4 runs (100 to 103 atoms): 602 to 864 s each on 16 vCPUs (AMD EPYC, Intel Xeon).", "r²SCAN+rVV10 elastic constants in VASP, 6 runs (98 to 103 atoms): 1,071 to 2,420 s each on 16 vCPUs (AMD EPYC).", "HSE06 levels in VASP, 4 runs (100 to 103 atoms): 289 to 474 s each on 16 vCPUs (AMD EPYC, Intel Xeon).", "r²SCAN optical spectrum in VASP, 4 runs (100 to 103 atoms): 626 to 836 s each on 16 vCPUs (AMD EPYC, Intel Xeon).", "r²SCAN response to a field in VASP (again, by damped steps, as the Born charges had missed their sum rule) (100 atoms): 3,722 s on 16 vCPUs (AMD EPYC)."]}